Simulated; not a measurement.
{"title": "Si₄H₁₀(g) → Si₂H₅* + Si₂H₅*, at neighbouring atoms of two dimers in one row (bare Si and bare Si) on otherwise H-covered Si(001)-2×1", "sort": "dissociative adsorption", "process": "epitaxy on Si from the vapour, or its doping, pretreatment or contamination", "equation": "Si₄H₁₀(g) → Si₂H₅* + Si₂H₅*", "surface": "H-covered Si(001)-2×1: rows of dimers, eight to a cell. Each dangling bond bears H, except at the reacting site. The site is neighbouring atoms of two dimers in one row (Si and Si), which are bare. What it costs to uncover a site isn't counted. In the equation, * marks a group on the surface.", "molecules": ["n-tetrasilane"], "series": [{"series": "dissociative adsorption, as the reaction changes (crystal: Si; face: (001)-2×1; cover of the other sites: H; at neighbouring atoms of two dimers in one row (bare Si and bare Si))", "what_changes": "the reaction", "here": "Si₄H₁₀(g) → Si₂H₅* + Si₂H₅*"}, {"series": "dissociative adsorption, as the site changes (reaction: Si₄H₁₀(g) → Si₂H₅* + Si₂H₅*; crystal: Si; face: (001)-2×1; cover of the other sites: H)", "what_changes": "the site", "here": "at neighbouring atoms of two dimers in one row (bare Si and bare Si)"}], "method": {"slab": "The slab has 7 atomic layers, and was built at the bulk's r²SCAN+rVV10 lattice constants. Its lowest two layers are held, as is the underside's ending of H. The top's reconstruction and cover were chosen, and weren't tested against others. For this record DFT relaxed all but the 64 held atoms of the slab's 158 (Si₁₁₂H₄₆), in a periodic cell of 15.37 by 15.37 Å at 90° (2.36 nm²) that is 27.5 Å high.", "dft": "Plane-wave PAW DFT in our DFT code, with a cutoff of 510 eV (around which the plane waves fade out), the single k-point (0.25, 0.25), Gaussian smearing of 0.02 eV and a dipole correction. Each gas is one molecule in a box, at the same cutoff. Structures were converged on r²SCAN+rVV10's own forces, to 0.03 eV/Å unless a doubt says otherwise, by our optimiser, in which a learned potential only chooses the next point. Each energy is then a single point with a search for lower electronic states, magnetic ones included. The values in HSE06-D3(BJ), rev-vdW-DF2 and RPBE are such single points on r²SCAN+rVV10's structures, and not those methods' own minima or saddles. RPBE has no dispersion term, so can put a state that dispersion binds, as it does a large adsorbed molecule, far too high.", "search": "Paths were searched with the potential PET-MAD (PET-MAD-S 1.6, learned from r²SCAN without spin), with D3(BJ) added. From 2 choices of reacting atoms it relaxed 112 poses with the bonds half made, tried to climb from 19 of them to saddles, and drove the bonds from 10 other starts, and found 8 paths, repeats included. 6 of the lowest paths were then tried in DFT. The record gives one that runs downhill from the gas if there is one, and otherwise the lowest, preferring those without side reactions. Each saddle has a negative curvature in DFT, and was followed down on both sides. A lower path, or another reaction altogether, may exist. Any barrier between the gas and the path's start wasn't searched for in DFT.", "zero_point_terms": "They are harmonic, from the vibrations of 15 atoms at and around the reacting bonds, with all the others held. Each is for r²SCAN+rVV10's own states, and needn't suit a method whose value is between others. None is given for a value whose free molecule isn't wholly among those atoms. "}, "known_errors": ["This sort of step missed our check against measurements. Against 3 measured activation energies of hydrides' and HCl's sticking on Si(001) and Ge(001), with zero-point terms added and the lowest of our mechanisms for each, r²SCAN+rVV10 was off by 0.33 eV on average (98% of their mean size), and too low in each. On the same structures the error was 0.26 eV (77%) in HSE06-D3(BJ), 0.21 eV (62%) in rev-vdW-DF2, 0.19 eV (57%) in RPBE. An apparent activation energy of sticking is only a rough measure of the saddle's energy from the gas.", "In 94 random steps of this kind, a second search with two to four times the tries found a path more than 0.1 eV lower, or one with no barrier, in 6, where barriers averaged 1.0 eV. Six slower ones hadn't ended, and neither search can find a mechanism that wasn't among its routes.", "On our structures, mostly of non-metals, VASP's single points repeated 133 of r²SCAN+rVV10's barriers to 0.008 eV on average (1% of their mean size), and 159 reaction energies to 0.012 eV (1%). A finer k-mesh moved such values by under 0.01 eV on average (under 1%), and by 0.17 eV at most.", "Energies are electronic ones, extrapolated to no smearing, with no zero-point, thermal or entropy terms and no spin–orbit coupling. They hold for this slab and coverage, and the slab's size wasn't varied for this case."], "doubts": ["Some of these results are doubtful; see the notes after them."], "reacting_bonds": {"site_and_mechanism": "Si₂H₅ goes to a surface Si atom and Si₂H₅ to the other", "bonds_to_form": ["Si159–Si15", "Si160–Si11"], "bonds_to_break": ["Si159–Si160"]}, "outcome": "One saddle was found on the path.", "values": [{"quantity": "barrier", "definition": "The energy of the saddle less that of the adsorbed complex. The path itself starts 0.09 eV above the latter, and no barrier between those two was calculated.", "eV": {"r²SCAN+rVV10": 0.31, "HSE06-D3(BJ)": 0.4, "rev-vdW-DF2": 0.32, "RPBE": 0.32}, "agreement": "The slab's 3 methods with dispersion span 0.09 eV, or 29% of r²SCAN+rVV10's value.", "zero_point_term_to_add_eV": {"r²SCAN+rVV10": 0.0}}, {"quantity": "saddle's energy from the gas", "definition": "The energy of the saddle less that of the reactants apart. It's negative where the saddle lies below the gas's level.", "eV": {"r²SCAN+rVV10": -0.35, "HSE06-D3(BJ)": -0.63, "rev-vdW-DF2": -0.57, "RPBE": 0.59}, "agreement": "The slab's 3 methods with dispersion agree on the sign, and span 0.28 eV, or 80% of r²SCAN+rVV10's value. RPBE, without dispersion, has the opposite sign to r²SCAN+rVV10."}, {"quantity": "reverse barrier", "definition": "The energy of the saddle less that of the path's end.", "eV": {"r²SCAN+rVV10": 2.43, "HSE06-D3(BJ)": 2.5, "rev-vdW-DF2": 2.21, "RPBE": 2.17}, "agreement": "The slab's 3 methods with dispersion span 0.29 eV, or 12% of r²SCAN+rVV10's value.", "zero_point_term_to_add_eV": {"r²SCAN+rVV10": -0.05}}, {"quantity": "largest rise", "definition": "Each method's own largest rise from one state to a later one, between the reactants and the products, among the states that it calculated. In r²SCAN+rVV10 it's from the adsorbed complex to the saddle.", "eV": {"r²SCAN+rVV10": 0.31, "HSE06-D3(BJ)": 0.4, "rev-vdW-DF2": 0.32, "RPBE": 0.59}, "agreement": "The slab's 3 methods with dispersion span 0.09 eV, or 29% of r²SCAN+rVV10's value.", "zero_point_term_to_add_eV": {"r²SCAN+rVV10": 0.0}}, {"quantity": "adsorption energy", "definition": "The energy of the adsorbed complex less that of the reactants apart. It's negative where the gas binds, before it reacts. Only places near the reacting sites were searched.", "eV": {"r²SCAN+rVV10": -0.66, "HSE06-D3(BJ)": -1.02, "rev-vdW-DF2": -0.88, "RPBE": 0.28}, "agreement": "The slab's 3 methods with dispersion agree on the sign, and span 0.36 eV, or 55% of r²SCAN+rVV10's value. RPBE, without dispersion, has the opposite sign to r²SCAN+rVV10."}, {"quantity": "reaction energy", "definition": "The energy of the path's end less that of the reactants apart. It's negative where the step releases energy. The product is the minimum in which this path ends, and may not be the lowest.", "eV": {"r²SCAN+rVV10": -2.77, "HSE06-D3(BJ)": -3.13, "rev-vdW-DF2": -2.78, "RPBE": -1.58}, "agreement": "The slab's 3 methods with dispersion agree on the sign, and span 0.36 eV, or 13% of r²SCAN+rVV10's value. RPBE, without dispersion, has the same sign as r²SCAN+rVV10."}, {"quantity": "reaction energy to the lowest product found", "definition": "The same equation's energy, to the lowest product of a separate search over sites and conformers, which a learned potential proposed and DFT relaxed. No path to that product was calculated. This case's series take this value. Its route or site, before it relaxed: Si₂H₅ goes to a surface Si atom and Si₂H₅ to the other. In it Si11 is bonded to Si160, Si23, Si27 and Si12; Si15 is bonded to Si159, Si31, Si27 and Si16; Si159 is bonded to H172, H171, Si15 and Si167; Si160 is bonded to H166, H165, Si161 and Si11.", "eV": {"r²SCAN+rVV10": -2.92, "HSE06-D3(BJ)": -3.27, "rev-vdW-DF2": -2.93, "RPBE": -1.84}, "agreement": "The slab's 3 methods with dispersion agree on the sign, and span 0.35 eV, or 12% of r²SCAN+rVV10's value. RPBE, without dispersion, has the same sign as r²SCAN+rVV10."}], "notes": ["No rate is given, since the barrier or the vibrations that were calculated don't support one.", "HSE06-D3(BJ)'s values are less sure, since the program warned of the saddle (dispersion reference change)."], "states": {"about": "All of these are r²SCAN+rVV10's, unless a key names another method. An atom's number is its place in the cell, and a bonded neighbour is any atom within about 1.3 times the sum of the covalent radii, which at a saddle can be a mere contact. Energies count from the surface before the step, with any arriving gas far away. An imaginary wavenumber is from DFT's curvature along a direction that the optimiser's model gave, so its size is a lower limit. Stiff vibrations are the harmonic ones above 1300 cm⁻¹, of the atoms around the reacting bonds alone. Bader's charges are left out where their basins were doubtful, and on a slab with covalent bonds between like atoms, where their signs can mislead. Löwdin's are on another scale, and are too positive by the electrons that their orbitals miss, as their mean shows. Atoms' moments are Hirshfeld's. A slab's gap and edges are those of the whole thin slab at its k-points, surface states and underside included, so they aren't the material's own. Those points omit Γ, so they can overstate even the slab's gap, and serve only to compare states. Where a molecule has no bound empty level, its LUMO is a state of its box. The dipole is the whole cell's, and is positive where its positive end is on top.", "in_order": [{"state": "the surface before the step", "is": "a minimum", "bonded_neighbours_Å": {"Si11": "Si27 2.34, Si23 2.34, Si12 2.40", "Si15": "Si31 2.34, Si27 2.34, Si16 2.40"}, "loewdin_charges_e": {"Si11": 0.03, "Si15": 0.02, "mean of all atoms": 0.04}, "moments_muB": {"cell": 0.0, "Si15": -0.57, "Si11": 0.57}, "gap_eV": {"r²SCAN+rVV10": 1.24, "HSE06-D3(BJ)": 1.55}, "band_edges_from_the_vacuum_eV": {"r²SCAN+rVV10": {"highest_filled": -5.13, "lowest_empty": -3.89}, "HSE06-D3(BJ)": {"highest_filled": -5.3, "lowest_empty": -3.74}}, "dipole_e_Å": 0.19}, {"state": "the arriving gas", "is": "a molecule of Si₄H₁₀", "lengths_Å": {"Si159–Si160": 2.34}, "stiff_vibrations_per_cm": [2191, 2192, 2194, 2203], "bonded_neighbours_Å": {"Si159": "H171 1.49, H172 1.49, Si167 2.34, Si160 2.34", "Si160": "H165 1.49, H166 1.49, Si161 2.34, Si159 2.34"}, "loewdin_charges_e": {"Si159": 0.24, "Si160": 0.24, "mean of all atoms": 0.05}, "homo_lumo_gap_eV": {"r²SCAN+rVV10": 5.79, "HSE06-D3(BJ)": 6.35}}, {"state": "the adsorbed complex", "is": "a minimum off the path, the lowest that was found with the gas whole, which may lie at another site", "energy_eV": -0.66, "lengths_Å": {"Si159–Si160": 2.33, "H165–Si11": 1.72, "Si160–Si11": 3.21}, "stiff_vibrations_per_cm": [1685, 2125, 2172, 2222], "bonded_neighbours_Å": {"Si11": "H165 1.72, Si27 2.32, Si23 2.35, Si12 2.40", "Si159": "H171 1.49, H172 1.50, Si160 2.33, Si167 2.34", "Si160": "H166 1.48, H165 1.61, Si159 2.33, Si161 2.34", "H165": "Si160 1.61, Si11 1.72"}, "loewdin_charges_e": {"Si11": 0.22, "Si159": 0.24, "Si160": 0.34, "H165": -0.09, "mean of all atoms": 0.04}, "gap_eV": {"r²SCAN+rVV10": 1.0, "HSE06-D3(BJ)": 1.37}, "dipole_e_Å": 0.45, "other_bonds_since_the_reactants": "Si11–H165 formed"}, {"state": "the path's start", "is": "a minimum", "energy_eV": -0.57, "lengths_Å": {"Si159–Si15": 4.05, "Si160–Si11": 3.48, "Si159–Si160": 2.35}}, {"state": "the saddle", "is": "a saddle", "energy_eV": -0.35, "lengths_Å": {"Si159–Si15": 3.19, "Si160–Si11": 2.79, "Si159–Si160": 2.36}, "angles_deg": {"Si160–Si159–Si15": 82, "Si159–Si160–Si11": 81}, "imaginary_wavenumber_per_cm": 92, "stiff_vibrations_per_cm": [2130, 2160, 2184, 2219], "bonded_neighbours_Å": {"Si11": "Si27 2.33, Si23 2.36, Si12 2.42, Si160 2.79", "Si15": "Si27 2.34, Si31 2.38, Si16 2.42", "Si159": "H171 1.48, H172 1.49, Si160 2.36, Si167 2.36", "Si160": "H165 1.49, H166 1.49, Si159 2.36, Si161 2.39, Si11 2.79"}, "loewdin_charges_e": {"Si11": 0.05, "Si15": -0.07, "Si159": 0.26, "Si160": 0.21, "mean of all atoms": 0.04}, "gap_eV": {"r²SCAN+rVV10": 0.88, "HSE06-D3(BJ)": 1.15}, "dipole_e_Å": 0.23}, {"state": "the path's end", "is": "a minimum", "energy_eV": -2.77, "lengths_Å": {"Si159–Si15": 2.34, "Si160–Si11": 2.36, "Si159–Si160": 4.89}, "stiff_vibrations_per_cm": [2156, 2173, 2190, 2199], "bonded_neighbours_Å": {"Si11": "Si160 2.36, Si23 2.36, Si27 2.36, Si12 2.42", "Si15": "Si159 2.34, Si31 2.37, Si27 2.37, Si16 2.41", "Si159": "H172 1.49, H171 1.49, Si15 2.34, Si167 2.35", "Si160": "H166 1.49, H165 1.49, Si161 2.34, Si11 2.36"}, "loewdin_charges_e": {"Si11": 0.01, "Si15": 0.01, "Si159": 0.24, "Si160": 0.24, "mean of all atoms": 0.04}, "gap_eV": {"r²SCAN+rVV10": 1.97, "HSE06-D3(BJ)": 2.43}, "dipole_e_Å": 0.23}]}, "structures": {"about": "Positions in Å of the reacting groups and the atoms that hold them, with the vacuum along +z. The slab is periodic in its plane, so two bonded atoms may be printed a cell apart. The minima and saddles are r²SCAN+rVV10's.", "the path's start": "Si11 8.44 7.69 14.92; Si12 10.83 7.68 14.97; Si15 8.43 11.54 14.93; Si16 10.83 11.54 14.98; Si23 7.79 5.76 13.77; Si27 7.78 9.61 13.77; Si31 7.79 13.46 13.76; Si159 8.41 9.02 18.10; Si160 6.20 8.70 17.39; Si161 4.73 9.55 19.00; H162 3.31 9.33 18.65; H163 5.00 8.92 20.32; H164 4.97 11.02 19.13; H165 5.92 9.40 16.10; H166 5.96 7.24 17.20; Si167 9.31 6.96 18.74; H168 10.72 7.09 19.19; H169 8.50 6.42 19.86; H170 9.25 5.99 17.62; H171 9.24 9.70 17.06; H172 8.40 9.92 19.29", "the saddle": "Si11 8.40 7.76 14.89; Si12 10.82 7.68 14.98; Si15 8.38 11.46 15.05; Si16 10.80 11.55 14.98; Si23 7.77 5.77 13.79; Si27 7.82 9.66 13.68; Si31 7.79 13.41 13.82; Si159 8.73 9.64 17.64; Si160 6.69 8.73 16.87; Si161 5.53 9.90 18.60; H162 4.11 9.46 18.62; H163 6.13 9.68 19.94; H164 5.59 11.35 18.27; H165 5.91 9.22 15.71; H166 6.41 7.31 17.23; Si167 9.14 7.83 19.10; H168 10.39 8.08 19.87; H169 8.03 7.60 20.06; H170 9.32 6.61 18.27; H171 9.96 9.67 16.81; H172 8.58 10.87 18.48", "the path's end": "Si11 8.36 7.65 15.02; Si12 10.78 7.68 15.02; Si15 8.43 11.55 15.02; Si16 10.84 11.54 14.95; Si23 7.81 5.76 13.72; Si27 7.78 9.61 13.83; Si31 7.81 13.46 13.76; Si159 8.12 11.94 17.31; Si160 7.17 7.15 16.99; Si161 5.85 8.85 17.91; H162 4.66 8.26 18.58; H163 6.60 9.64 18.92; H164 5.39 9.77 16.84; H165 6.22 6.08 16.58; H166 8.06 6.57 18.03; Si167 9.32 10.42 18.64; H168 10.74 10.83 18.68; H169 8.79 10.38 20.02; H170 9.25 9.05 18.06; H171 8.77 13.27 17.51; H172 6.70 12.08 17.72"}, "notes_on_the_results": {"doubts": ["One of the potential's lowest adsorbed complexes reacted as DFT relaxed it, by this step or another, so there may be a way with no barrier, or a deeper well before the saddle."]}, "run_times": ["relaxations with the learned potential PET-MAD and D3(BJ) (158 atoms): 51 s on 8 vCPUs (AMD EPYC).", "r²SCAN+rVV10 relaxation in our DFT code, with the learned potential PET-MAD choosing the steps, 11 runs (158 to 172 atoms): 43 to 761 s each on 16 vCPUs (AMD EPYC, Intel Xeon).", "r²SCAN+rVV10 single point in our DFT code, with a search for lower electronic states, 14 runs (158 to 172 atoms): 158 to 1,120 s each on 16 vCPUs (AMD EPYC, AMD EPYC 9755, Intel Xeon).", "search for the step's paths with the learned potential PET-MAD and D3(BJ) (172 atoms): 5,027 s on 16 vCPUs (AMD EPYC).", "r²SCAN+rVV10 relaxation of a molecule in our DFT code, with the learned potential PET-MAD choosing the steps (14 atoms): 49 s on 8 vCPUs (AMD EPYC).", "r²SCAN+rVV10 single point of a molecule in our DFT code, with a search for lower electronic states (14 atoms): 30 s on 8 vCPUs (AMD EPYC).", "r²SCAN+rVV10 search for saddles and their ends in our DFT code, with the learned potential PET-MAD choosing the steps (172 atoms): 5,834 s on 16 vCPUs (AMD EPYC).", "search for the lowest product with the learned potential PET-MAD and D3(BJ) (172 atoms): 621 s on 16 vCPUs (Intel Xeon).", "rev-vdW-DF2 single point in our DFT code, with a search for lower electronic states, 2 runs (158 to 172 atoms): 73 to 150 s each on 16 vCPUs (AMD EPYC).", "RPBE single point in our DFT code, with a search for lower electronic states, 2 runs (158 to 172 atoms): 111 to 167 s each on 16 vCPUs (AMD EPYC, Intel Xeon).", "HSE06-D3(BJ) single point in our DFT code, with a search for lower electronic states (172 atoms): 24 s on one H100.", "ωB97M-V single point in our DFT code, with a search for lower electronic states (172 atoms): 68 s on one H100.", "rev-vdW-DF2 single point of a molecule in our DFT code, with a search for lower electronic states (14 atoms): 22 s on 8 vCPUs (AMD EPYC).", "RPBE single point of a molecule in our DFT code, with a search for lower electronic states (14 atoms): 12 s on 8 vCPUs (AMD EPYC).", "HSE06-D3(BJ) single point of a molecule in our DFT code, with a search for lower electronic states (14 atoms): 49 s on 8 vCPUs (Intel Xeon).", "HSE06-D3(BJ) single point in our DFT code, with a search for lower electronic states (158 atoms): 21 s on one H200.", "rev-vdW-DF2 single points on 3 structures in our DFT code, with a search for lower electronic states (172 atoms): 577 s on 16 vCPUs (AMD EPYC 9755).", "RPBE single points on 3 structures in our DFT code, with a search for lower electronic states (172 atoms): 385 s on 16 vCPUs (AMD EPYC 9755).", "HSE06-D3(BJ) single points on 3 structures in our DFT code, with a search for lower electronic states (172 atoms): 115 s on one H100.", "r²SCAN+rVV10 force constants by finite differences in our DFT code, 4 runs (158 to 172 atoms): 992 to 8,132 s each on 16 vCPUs (AMD EPYC, Intel Xeon).", "r²SCAN+rVV10 force constants by finite differences in our DFT code (14 atoms): 443 s on 8 vCPUs (Intel Xeon)."]}